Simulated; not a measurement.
{"formula": "Sb2O5", "space_group": "Pbam", "property": "refractive index and optical absorption", "method": {"name": "r²SCAN by independent particles, moved to HSE06's gap, without excitons, local fields, phonons or spin–orbit coupling", "program": "dft", "known_error": "In our tests on 54 crystals with direct gaps over 1.2 eV, it missed the refractive index measured below the gap by 3% on average, while Abbe numbers were about a quarter too high, and absorption near the edge was often only half the measured."}, "notes": ["The onsets share the error of HSE06's gap. In our tests on 31 oxides and halides of Zn, Cd, Ga, In, Ge, Sn or Sb, HSE06's gap was nearly always narrower than the measured one, by 0.55 eV on average."], "caution": "Some of these results are doubtful; see the notes after them.", "values": {"refractive_index_at_long_wavelengths": 2.01, "electronic_permittivity": 4.06, "refractive_index_at_589_nm": 2.19, "refractive_index_at_589_nm_by_polarisation": {"along a": 2.22, "along b": 2.26, "along c": 2.09}, "birefringence_at_long_wavelengths": 0.058, "birefringence_at_589_nm": 0.17, "abbe_number": null, "onset_of_direct_absorption_at_1_per_μm_eV": 1.96, "onset_above_band_gap_eV": 0.81, "onset_of_direct_absorption_at_10_per_μm_eV": 3.99, "direct_absorption_at_589_nm_per_μm": 2.5, "efficiency_of_an_ideal_solar_cell_0.5_μm_thick_by_direct_absorption_percent": 11.7}, "measured": ["Measured on Sb2O5 (C2/c): refractive index 2 (at 589 nm).", "Measured on Sb2O5 (phase not stated): refractive index 2 (mean index)."], "structure": {"cell": {"a": 6.24, "b": 7.29, "c": 3.745}, "sites": [["Sb", "4g", 0.226, 0.3838, 0], ["O", "2a", 0, 0, 0], ["O", "4g", 0.107, 0.6432, 0], ["O", "4h", 0.1951, 0.3459, 0.5]], "relaxed_in": "r²SCAN", "starting_structure": "a calculated one from the Alexandria database"}, "ground_state": {"method": "r²SCAN", "program": "dft", "energy_above_hull_meV_per_atom": 65, "magnetic_order": "none"}, "notes_on_the_results": {"notes": ["Every transition is moved up by 0.95 eV, which makes the least direct gap 1.89 eV, as in HSE06. The band gap in HSE06 is 1.15 eV, and without phonons nothing is absorbed between the two.", "The transition across r²SCAN's least direct gap, at Γ, is allowed: its Kane energy 2|p|²/m is 1.21 eV, as a mean over polarisations (3.6 along a, 0.00 along b and 0.00 along c).", "Some polarisation reaches 1 per μm at 1.90 eV, and at 2.63 eV all of them do, a spread of 0.73 eV. By axis, it is first reached at 1.90 eV along a, 2.05 eV along b and 2.63 eV along c.", "Light of 589 nm lies above the direct gap, so the index there is the real part of a complex one, which we haven't tested and which can change fast with the wavelength. The mean index doesn't rise from 656 nm to 486, where it is 2.17 and 2.12, so it has no Abbe number.", "Sunlight (AM1.5G) offers 42.6 mA/cm² above the band gap of 1.15 eV, of which a film 500 nm thick on a mirror, with no reflection at its front, absorbs 15.3 by direct transitions. With only the radiative loss of a perfect absorber with that gap, a film's efficiency would be 11.7%. With so indirect a gap a real film also absorbs with a phonon's help, as silicon does, and could be far more efficient. That is as uncertain as the absorption near the edge.", "The shift exceeds the gap that it corrects, so the strength of the absorption near the edge is uncertain. If p, d or f levels of Sb form a band edge, spin–orbit coupling mixes them, which can shrink the spread between polarisations.", "The remaining notes are on the crystal's structure and ground state.", "The crystal lies 65 meV per atom above another structure of this formula, a measured one (COD 9011205) in space group C2/c.", "In r²SCAN, a gap as narrow as this crystal's is often half the real one, or less."]}, "run_times": {"this_property": ["HSE06 single point with band energies (14 atoms, 108 k-points, bands at 3 k-points): 25 s on 16 vCPUs (Intel Xeon).", "r²SCAN single point with independent-particle optics (14 atoms, 200 k-points, 100-point k-mesh for the optics, 99 bands, k·p interpolation between the k-points): 64 s on 4 vCPUs (Intel Xeon).", "r²SCAN single point with independent-particle optics (14 atoms, 200 k-points, 1 k-point for the optics, 18 empty bands): 22 s on 4 vCPUs (Intel Xeon).", "Together these used 12 vCPU-minutes."]}}